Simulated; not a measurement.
{"formula": "GeAsSe", "space_group": "Pnna", "property": "quasiparticle band gap", "method": {"name": "G₀W₀ from r²SCAN, without phonons or spin–orbit coupling, but for the values that name the coupling", "program": "dft", "known_error": "In our tests on 44 semiconductors without heavy atoms, none an oxide, G₀W₀ from r²SCAN missed the measured band gap by 0.15 eV on average, and was more often too wide."}, "notes": ["For the gap with spin–orbit coupling, each band edge is moved as the coupling moves it in r²SCAN.", "The DFT code gives the quasiparticle levels, and our own scripts extrapolate them in plane waves and k-points and interpolate them onto a denser mesh of k-points.", "Coordinates of k are in the reciprocal axes of the conventional cell."], "structure": {"cell": {"a": 5.085, "b": 10.188, "c": 11.907}, "sites": [["Ge", "4c", 0.25, 0, 0.2343], ["Ge", "4d", 0.7052, 0.25, 0.25], ["As", "8e", 0.0785, 0.5855, 0.8688], ["Se", "8e", 0.0716, 0.6566, 0.39]], "relaxed_in": "r²SCAN+rVV10", "starting_structure": "a measured one from the Crystallography Open Database"}, "values": {"band_gap_eV": 2.54, "gap_type": "indirect", "valence_top_at": "near k = (0.33, 0, 0)", "conduction_bottom_at": "near k = (0.26, 0.35, 0.5)", "least_direct_gap_eV": 2.64, "least_direct_gap_at": "near k = (0.3, 0.35, 0.5)", "numerical_error_eV": 0.07, "quasiparticle_weight_at_valence_top": 0.76, "quasiparticle_weight_at_conduction_bottom": 0.78, "gap_between_the_same_states_in_r²SCAN_eV": 1.82, "gap_between_the_same_states_with_bare_exchange_eV": 7.7, "band_gap_with_spin_orbit_eV": 2.52, "valence_top_with_spin_orbit_at": "near k = (0.42, 0, 0.5)", "least_direct_gap_with_spin_orbit_eV": 2.62}, "ground_state": {"method": "r²SCAN+rVV10", "program": "dft", "energy_above_hull_meV_per_atom": 0, "band_gap_eV": 1.81, "magnetic_order": "none"}, "notes_on_the_results": {"notes": ["G₀W₀ starts from r²SCAN without rVV10, whose gap on this structure is 1.82 eV.", "On 8 k-points, with the screening and the empty bands cut off at 100 eV, G₀W₀'s gap is an unconverged 2.47 eV. Extrapolating the mesh, from 4 and 8 points, changes that by +0.05 eV. Extrapolating the basis, by runs with harder PAW files and cutoffs of up to 260 eV on a coarser mesh, and by a remainder that is fitted to higher cutoffs in small cells, changes it by +0.02 eV. An edge lies between the mesh's points, where the correction is interpolated. The numerical error is about ±0.07 eV, mostly from the basis.", "Spin–orbit coupling changes r²SCAN's gap by under 0.02 eV."]}, "run_times": {"this_property": ["G₀W₀@r²SCAN quasiparticle energies with their ground state, 3 runs (24 atoms): from 43 s (4 k-points, 1,581 bands, 100 eV screening cutoff) to 2.9 min (2 k-points, 3,149 bands, 165 eV screening cutoff) on 16 vCPUs (AMD EPYC), summing to 4.7 min.", "G₀W₀@r²SCAN quasiparticle energies with their ground state, 2 runs (24 atoms, 2 k-points): 1.8 min (1,581 bands, 100 eV screening cutoff) and 4.8 min (1,687 bands, 105 eV screening cutoff) on 4 vCPUs (Intel Xeon).", "G₀W₀@r²SCAN quasiparticle energies with their ground state (24 atoms, 2 k-points, 6,053 bands, 260 eV screening cutoff): 3.7 min on 60 vCPUs (AMD EPYC).", "r²SCAN+rVV10 single point with band energies, 2 runs (24 atoms, 16 k-points): 25 s (bands at 3 k-points) and 27 s (bands at 5 k-points) on 4 vCPUs.", "r²SCAN single point (24 atoms, 16 k-points): 13 s on 4 vCPUs (AMD EPYC).", "r²SCAN single point (24 atoms, 72 k-points): 9 s on 16 vCPUs (AMD EPYC).", "r²SCAN single point with band energies, 3 runs (24 atoms, 16 k-points): from 11 s (bands at 36 k-points) to 13 s (bands at 52 k-points) on 16 vCPUs (AMD EPYC), summing to 36 s.", "r²SCAN single point with band energies (24 atoms, 16 k-points, bands at 5 k-points): 46 s on 4 vCPUs (Intel Xeon).", "r²SCAN+SOC single point with band energies (24 atoms, 16 k-points, with a search for the band edges over many further k-points): 46 s on 16 vCPUs (AMD EPYC).", "Together these used 6.0 vCPU-hours."]}}